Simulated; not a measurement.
{"formula": "Ca2Ag3RuO6", "space_group": "C2/m", "property": "phonon spectrum", "method": {"name": "harmonic phonons by finite displacements in r²SCAN", "program": "The DFT code for the forces and phonopy 4.13 for the interpolation, with our own scripts for the force constants and sums", "known_error": "In our tests of r²SCAN on magnetic insulators, mostly with a U, the highest optical frequency at Γ, without any longitudinal shift, was typically 1% from the measured one and at worst 35% (17 crystals), and the entropy, which lacks the spins' part, up to 22% too low (4)."}, "notes": ["The force constants are from frozen waves at 6 distinct wavevectors, on a superlattice that is at least 11 Å across.", "The LO–TO splitting is from Born charges and ε∞ found by perturbation theory with PBEsol+U, on the crystal as relaxed in PBEsol+U, with a U of 3.5 eV on Ru, so the longitudinal modes and the highest frequency are less sure than the rest.", "The sums over the modes are given whether or not the crystal survives to each temperature, and leave out anharmonicity, thermal expansion and the spins' part.", "An instability between the calculated wavevectors could be missed, as could a weak one to a uniform strain.", "The Debye temperature is that of a Debye spectrum with the same mean frequency, and can lie far from the usual one, which rests on the sound waves.", "The dispersion's lines are in the reciprocal axes of the conventional cell, and run from Γ up to the wave that doubles the primitive cell. A point with * is interpolated, which is least sure for the lowest branches, and can make a real mode imaginary. At ζ = 0 the longitudinal modes have their shift for that direction.", "Wavevectors q are in the reciprocal axes of the conventional cell. After ≡ comes the shortest equivalent one.", "The remaining notes are on the crystal's structure and ground state.", "r²SCAN can choose the wrong magnetic order, or give one to a crystal that really has none."], "caution": "The crystal's structure or ground state is in some doubt; see the notes after the results.", "values": {"has_imaginary_modes": false, "highest_frequency_cm-1": 677, "optical_frequencies_at_gamma_cm-1": [34, 51, 67, 90, 92, 92, 95, 138, 147, 167, 276, 280, 283, 284, 285, 294, 316, 345, 363, 371, 377, 408, 408, 417, 421, 422, 506, 539, 547, 564, 568, 581, 655], "frequencies_at_zone_boundary_cm-1": {"q = (0, 0, 1/2)": [32, 36, 36, 50, 63, 64, 72, 91, 91, 142, 147, 163, 172, 213, 277, 279, 283, 285, 296, 340, 343, 362, 364, 377, 390, 409, 416, 420, 422, 519, 529, 545, 574, 584, 635, 677], "q = (1, 0, 0) ≡ (0, 1, 0)": [37, 45, 52, 59, 62, 65, 74, 98, 113, 146, 169, 169, 176, 200, 211, 259, 264, 284, 331, 333, 344, 352, 371, 374, 407, 408, 434, 456, 487, 510, 548, 548, 574, 577, 583, 654], "q = (1, 0, 1/2) ≡ (0, 1, 1/2)": [40, 54, 61, 63, 71, 93, 120, 138, 146, 146, 157, 158, 164, 172, 208, 219, 273, 288, 321, 346, 352, 354, 368, 369, 392, 404, 431, 458, 485, 513, 536, 549, 562, 576, 587, 675], "q = (1/2, 1/2, 1/2)": [44, 48, 55, 63, 67, 91, 113, 116, 125, 137, 163, 170, 172, 180, 210, 239, 267, 281, 324, 334, 348, 352, 373, 377, 400, 407, 436, 453, 481, 504, 540, 548, 565, 581, 586, 668], "q = (1/2, 1/2, 0)": [50, 52, 53, 55, 62, 83, 93, 98, 132, 147, 149, 164, 174, 198, 208, 254, 263, 289, 316, 342, 346, 358, 364, 369, 409, 410, 426, 466, 486, 500, 541, 565, 568, 573, 579, 664]}, "dispersion_cm-1": {"(ζ, 0, 0)": {"ζ = 0": [0, 0, 0, 34, 51, 67, 91, 92, 92, 95, 138, 147, 167, 276, 281, 283, 285, 290, 294, 316, 345, 363, 377, 382, 408, 417, 421, 422, 475, 506, 539, 547, 568, 568, 614, 655], "ζ = 1/2*": [47, 49, 53, 60, 64, 83, 97, 101, 119, 134, 164, 165, 170, 192, 220, 257, 273, 289, 306, 342, 348, 356, 367, 368, 406, 407, 425, 480, 480, 497, 544, 559, 571, 572, 580, 665], "ζ = 1": [37, 45, 52, 59, 62, 65, 74, 98, 113, 146, 169, 169, 176, 200, 211, 259, 264, 284, 331, 333, 344, 352, 371, 374, 407, 408, 434, 456, 487, 510, 548, 548, 574, 577, 583, 654]}, "(0, ζ, 0)": {"ζ = 0": [0, 0, 0, 34, 51, 67, 91, 92, 92, 95, 138, 147, 167, 280, 283, 284, 285, 287, 294, 316, 345, 365, 371, 380, 408, 417, 421, 422, 483, 506, 539, 564, 568, 577, 581, 655], "ζ = 1/2*": [25, 34, 47, 48, 57, 65, 96, 97, 108, 116, 139, 156, 186, 218, 225, 274, 289, 291, 322, 322, 347, 359, 372, 377, 407, 413, 430, 438, 484, 510, 543, 553, 573, 577, 582, 654], "ζ = 1": [37, 45, 52, 59, 62, 65, 74, 98, 113, 146, 169, 169, 176, 200, 211, 259, 264, 284, 331, 333, 344, 352, 371, 374, 407, 408, 434, 456, 487, 510, 548, 548, 574, 577, 583, 654]}, "(0, 0, ζ)": {"ζ = 0": [0, 0, 0, 34, 51, 67, 91, 92, 92, 95, 138, 147, 167, 276, 280, 283, 284, 285, 294, 316, 345, 363, 371, 377, 408, 408, 417, 422, 424, 506, 539, 547, 568, 580, 649, 655], "ζ = 1/4*": [19, 21, 33, 52, 69, 80, 80, 90, 91, 101, 143, 145, 167, 258, 277, 279, 284, 285, 294, 329, 342, 366, 368, 375, 399, 408, 415, 422, 425, 512, 536, 542, 577, 577, 639, 669], "ζ = 1/2": [32, 36, 36, 50, 63, 64, 72, 91, 91, 142, 147, 163, 172, 213, 277, 279, 283, 285, 296, 340, 343, 362, 364, 377, 390, 409, 416, 420, 422, 519, 529, 545, 574, 584, 635, 677]}}, "density_of_states": {"bin_width_cm-1": 40, "percent_of_modes": [2, 13, 9, 8, 7, 4, 4, 6, 7, 8, 8, 3, 4, 5, 8, 1, 3]}, "mean_frequency_cm-1": 300, "mean_frequency_by_element_cm-1": {"Ag": 106, "Ca": 231, "Ru": 251, "O": 427}, "debye_temperature_of_the_mean_frequency_K": 575, "widest_gap_cm-1": 9, "branch_groups": [{"branches": 24, "range_cm-1": [0, 381], "kinetic_energy_percent": {"Ag": 36, "O": 30, "Ca": 24}}, {"branches": 6, "range_cm-1": [389, 519], "kinetic_energy_percent": {"O": 88}}, {"branches": 6, "range_cm-1": [528, 677], "kinetic_energy_percent": {"O": 93}}], "zero_point_energy_meV_per_atom": 55.7, "vibrational_free_energy_meV_per_atom": {"50 K": 55, "100 K": 52, "200 K": 38, "298 K": 17, "600 K": -88, "1000 K": -284}, "vibrational_entropy_J_per_K_mol_atoms": {"50 K": 3.3, "100 K": 8.4, "200 K": 17.6, "298 K": 25.1, "600 K": 40.6, "1000 K": 52.9}, "isochoric_heat_capacity_J_per_K_mol_atoms": {"50 K": 5.2, "100 K": 9.9, "200 K": 16.8, "298 K": 20.3, "600 K": 23.6, "1000 K": 24.4}, "isochoric_specific_heat_at_298_K_J_per_g_K": 0.405, "mean_on_site_force_constant_N_per_m": {"Ag": 130, "Ca": 149, "Ru": 498, "O": 190}, "rms_displacement_along_one_axis_at_298_K_Å": {"Ag": 0.128, "Ca": 0.096, "Ru": 0.069, "O": 0.09}, "rms_displacement_along_one_axis_at_0_K_Å": {"Ag": 0.047, "Ca": 0.049, "Ru": 0.031, "O": 0.056}, "rms_displacement_by_axis_at_298_K_Å": {"Ag": {"a": 0.147, "b": 0.145, "c": 0.085}, "Ca": {"a": 0.078, "b": 0.079, "c": 0.121}, "Ru": {"a": 0.068, "b": 0.07, "c": 0.068}, "O": {"a": 0.093, "b": 0.093, "c": 0.084}}}, "structure": {"cell": {"a": 5.742, "b": 9.997, "c": 6.536, "beta": 107.53}, "sites": [["Ag", "2a", 0, 0, 0], ["Ag", "4g", 0, 0.3535, 0], ["Ca", "4h", 0, 0.1668, 0.5], ["Ru", "2d", 0, 0.5, 0.5], ["O", "4i", 0.1537, 0, 0.3288], ["O", "8j", 0.0845, 0.3562, 0.3295]], "relaxed_in": "r²SCAN", "starting_structure": "a calculated one from the Alexandria database"}, "ground_state": {"method": "r²SCAN", "program": "dft", "energy_above_hull_meV_per_atom": 0, "magnetic_order": "antiferromagnetic"}, "notes_on_the_results": {"notes": ["The optical frequencies at Γ are without the shift of the longitudinal modes, which takes none above the highest.", "The zone's boundary is listed only where a wave doubles the cell. The softest mode there has 36% of its kinetic energy on Ru, 33% on O and 28% on Ca, and moves the atoms mostly along b.", "The forces are those of its calculated antiferromagnetic order at 0 K.", "The remaining notes are on the crystal's structure and ground state.", "Without a U, the gap in r²SCAN of a compound with moments on an open d shell can be several times too narrow.", "The ground state leaves out spin–orbit coupling, which is strong on Ru, and can change or remove the moments, and with them the order and any gap."]}, "run_times": {"this_property": ["r²SCAN single point, 100 runs (spin-polarised): from 49 s (24 atoms, 180 k-points) to 4.7 min (48 atoms, 90 k-points) on 16 vCPUs, summing to 4.3 h.", "PBEsol+U single point (24 atoms, 30 k-points, spin-polarised): 21 s on 4 vCPUs (AMD EPYC).", "PBEsol+U single point, 2 runs (24 atoms, spin-polarised): 26 s (147 k-points) and 35 s (128 k-points) on 16 vCPUs (AMD EPYC).", "PBEsol+U relaxation (24 atoms, 50 k-points, spin-polarised, 5 steps): 19 s on 16 vCPUs (AMD EPYC).", "PBEsol+U single point with band energies, 2 runs (24 atoms, 147 k-points, spin-polarised): 29 s (bands at 16 k-points) and 1.7 min (bands at 129 k-points) on 16 vCPUs (AMD EPYC).", "PBEsol+U DFPT permittivity and Born charges with their ground state (24 atoms, 75 k-points, further k-points of its own for the field's response, spin-polarised): 3.0 min on 16 vCPUs (AMD EPYC).", "phonopy, phonon spectrum and thermal properties from given force constants (12 atoms): 5 s on 4 vCPUs (AMD EPYC).", "phonopy, phonon density of states from given force constants (12 atoms): 3 s on 4 vCPUs (AMD EPYC).", "phonopy, phonon dispersion from given force constants (12 atoms): 1 s on 4 vCPUs (AMD EPYC).", "Together these used 70 vCPU-hours."]}}